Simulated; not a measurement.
{"step": "Al(CH3)3* → Al(CH3)2* + CH3*", "covered_by": "hfac*, 2 in the cell, or 1.3 a nm²", "abbreviations": {"hfac": "hexafluoroacetylacetonate, C5HO2F6"}, "face": "Rh(111)", "about": "Part of a network of reactions for the thermal atomic layer deposition of Rh on itself. The slab was cut from the crystal at rev-vdW-DF2's lattice (a = 3.811 Å), and is 6.6 Å thick, with its lowest 50% of atoms held. In rev-vdW-DF2's tests of this slab with Cl, CO and an adatom, a finer k-mesh than the energies' moved an energy of adsorption by up to 0.01 eV (0.6%), a wider cell (where the site was the same) by 0.04 eV (2.1%), and more held layers by 0.06 eV (3.0%), where the percentages are of those energies' mean size. The clean slab has no moment in rev-vdW-DF2, but r²SCAN+rVV10 has a magnetic state that is 3 meV an atom lower, which isn't used.", "method": "Plane-wave PAW DFT in our DFT code. rev-vdW-DF2 made the structures and vibrations, from starts that learned potentials proposed, and r²SCAN+rVV10, optB88-vdW and RPBE are single points on those structures. optB88-vdW is close kin to rev-vdW-DF2, so their agreement shows little. RPBE has no dispersion, so it binds large fragments too weakly, to the slab and to each other. A star marks what is adsorbed. Energies are electronic, with no zero-point energy unless they say so. PET-MAD ran with D3 dispersion. The slab is Rh100, with its lowest 50 atoms held, in a cell of 1.57 nm² by 25 Å, with a dipole correction. Its k-mesh is 2×2 shifted for structures and 3×3 for energies, which are extrapolated from a Gaussian smearing of 0.2 eV. Each energy had a search for lower electronic states. rev-vdW-DF2's also tested for a magnet, and the other methods have spin only where it found one. In a bond or a structure the slab's atoms are marked (s) and the layer's (l), and z is from the slab's highest atom under the layer alone. Atoms count as bonded within 1.22 times the sum of their covalent radii plus 0.1 Å, and hollows of different stacking aren't told apart. Wavenumbers are with the slab held still, so by the reduced mass the stretch of a bond to one of its atoms is too low, by up to about half where that atom is much the lighter. The layer is held still too, so the stretch of a heavy atom's bond to one of its light atoms can be several times too low. The layer's copies are spectators, and whatever the equation names is added to them. Every structure has that same count, which stay whole on the slab but are arranged anew, and its energy is taken against the layer alone, as its own search arranged it, which needn't be the lowest way. What is added can squeeze the spectators into the rest of a small cell, which can cost more than on a wide face at this coverage. Only a metal atom that is added, bare or in a complex, may bond to spectators, and not if one of its ligands is their like. Any other bond to one counts as another species, and so as another step. Whether such a layer would form, or last at a process's temperature, isn't tested here. Each reactant and product is at its lowest found, in a cell of its own with the whole layer. But Al(CH3)3* was sought by landing the free molecule, so a lower form may lie behind a barrier. A path may pass through such a form, and the values still count from the given one.", "the_layer_alone_in_rev-vdW-DF2": {"copies_by_their_bonds": {"C to 1 Rh (×3); O to 1 Rh; O to 2 Rh": 2}}, "search": "The learned potential PET-MAD began 18 scans and 40 guesses with the bonds half made, tried tops in 64 further arrangements of the spectators, and refined the lowest. DFT tried 4 of its lowest paths, and a lower one may exist. Moves between sites, of the spectators too, are taken to be faster than the step.", "known_errors": ["Against 15 barriers of small molecules on Ru, Rh, Ir and NiAl, derived from measurements (three are those of functionals that match molecular beams, one of them RPBE), the mean absolute error was 0.41 eV (46% of the mean size) in rev-vdW-DF2, 0.50 (55%) in r²SCAN+rVV10, 0.35 (39%) in optB88-vdW and 0.16 (18%) in RPBE. On average rev-vdW-DF2 put the 7 from the gas 0.56 eV (77%) too low, the 5 splittings on the surface 0.29 eV (31%) too low and the 3 recombinations 0.28 eV (22%) too high. In rev-vdW-DF2, 29 differences between them of over 0.2 eV (0.87 on average) were 58% off, and 86% had the right sign. So rev-vdW-DF2 missed our pass mark (0.2 eV and 25%, with differences under 50% off and 85% right in sign). RPBE met it. Trends between faces are barely tested. No measured case had a halogen, a precursor or a large ligand, or was on Mo or a silicide.", "In all 26 whole reactions that were checked against tabulated enthalpies (of metal halides, carbonyls and RuO₄), all four methods put the way from the gaseous precursor to the film too far uphill, by a mean 1.6 to 1.9 eV a molecule (47% to 57% of the mean size). Their spread doesn't show this error, and how it's shared among the steps is unknown.", "That check is of clean faces. Among spectators only two values were checked, water's binding among O on Ru and CO's barrier to burning among O on Rh (with 0.44 of a layer, against the measured 0.5), and the mean absolute error was 0.18 eV (20% of the mean size) in rev-vdW-DF2, 0.33 (37%) in r²SCAN+rVV10, 0.18 (21%) in optB88-vdW and 0.27 (30%) in RPBE. These are too few for a pass.", "A lower arrangement may exist. A fragment that is no step's reactant has seldom had such a start.", "Of 161 random states and tops on covered faces, a search twice as long from another seed found one lower by over 0.1 eV for 29 (18%), by 1.12 eV at most, and only a higher one for 25. It found one for 1 of the 2 that had none.", "In 14 random cases with no spin in the narrower cells, VASP's r²SCAN+rVV10 gave the saddles' heights over their two ends within 0.008 eV of this program's on average (1.0% of their mean size), and 0.04 eV at worst."], "outcome": "The top is a saddle that was converged on DFT's forces, with a negative curvature along its mode. DFT relaxations from its two sides gave the structures before and after it. Those could stop at 0.05 eV/Å, so either may be a shelf and no true minimum.", "top_above_the_reactants_eV": {"covered": {"rev-vdW-DF2": 0.13, "r²SCAN+rVV10": 0.2, "optB88-vdW": 0.08, "RPBE": 0.1, "range": "0.12 eV, 94% of their mean size (0.12 eV without RPBE)"}, "clean": {"rev-vdW-DF2": 0.0, "r²SCAN+rVV10": 0.01, "optB88-vdW": 0.01, "RPBE": 0.02}}, "top_above_the_free_molecule_eV": {"covered": {"rev-vdW-DF2": -2.26, "r²SCAN+rVV10": -2.6, "optB88-vdW": -2.3, "RPBE": -0.69, "range": "1.91 eV, 97% of their mean size (0.34 eV without RPBE)", "signs": "agree"}, "clean": {"rev-vdW-DF2": -2.22, "r²SCAN+rVV10": -2.64, "optB88-vdW": -2.15, "RPBE": -0.84}}, "rise_of_the_top_from_the_clean_face_eV": {"rev-vdW-DF2": -0.04, "r²SCAN+rVV10": 0.04, "optB88-vdW": -0.15, "RPBE": 0.15, "range": "0.30 eV, of values near zero (0.19 eV without RPBE)", "signs": "differ"}, "entrance": "PET-MAD pressed the molecule through the layer onto the slab and lifted it off in several ways, and DFT relaxed only the highest point of the lowest one or two, with the height of its centre held and springs that keep its bonds from stretching far, which can raise it. A point whose layer then moved by over 0.8 Å is passed over, so the easiest way in may be lower. It lay 2.2 Å from the slab, and at -0.78 eV against the free molecule in rev-vdW-DF2. So no clear barrier over the gas was seen, but the potential may hide one further in. The layer moved by up to 0.7 Å in that relaxation, so a point further in may lie higher.", "rates": {"about": "By transition-state theory, at kT/h over the highest in free energy of the top and the two sides, with no tunnelling, diffusion or count of equivalent paths. Where two fragments meet, a constant is per site, and is to be multiplied by both coverages. The adsorbate's atoms vibrate harmonically on a rigid slab, with imaginary modes and those under 50 cm⁻¹ raised to that, which understates the entropy of what is loosely bound. They leave out the layer's own vibrations and the entropy of its arrangements. The products apart have no energy here, so no rise to them is counted.", "°C": [200, 300, 400], "forward": {"rev-vdW-DF2_zero_point_change_to_the_top_eV": 0.0, "rev-vdW-DF2_prefactor_over_the_top_at_300_°C_per_s": "4.0e+12", "log10_rate_constant_per_s": {"rev-vdW-DF2": [11.2, 11.5, 11.7], "r²SCAN+rVV10": [10.5, 10.9, 11.2], "optB88-vdW": [11.8, 11.9, 12.0], "RPBE": [11.6, 11.8, 11.9], "range": [1.3, 1.0, 0.8], "range_without_RPBE": [1.3, 1.0, 0.8]}}, "from_the_gas": {"about": "Of an ideal gas that is trapped at every collision, and then either leaves or takes this step, on 15 sites a nm². It assumes a free way to where the path begins, which may be a ready hole in the layer, so the real chance may be orders of magnitude lower.", "collisions_per_site_and_s_at_10_Pa": [9500.0, 8600.0, 8000.0], "log10_chance_per_collision_if_the_way_in_is_free": {"rev-vdW-DF2": [0.0, 0.0, 0.0], "r²SCAN+rVV10": [0.0, 0.0, 0.0], "optB88-vdW": [0.0, 0.0, 0.0], "RPBE": [-0.1, -0.6, -1.3], "range": [0.1, 0.6, 1.3], "range_without_RPBE": [0.0, 0.0, 0.0]}}}, "in_rev-vdW-DF2": {"apart": {"Al(CH3)3*": "Al to 3 Rh; C to 1 Rh (×2)", "CH3*": "C to 3 Rh"}, "along_the_path": {"before": {"eV_against_the_top_on_the_structures_mesh": -0.12, "parting_Al1–C10_Å": 2.31, "bonded": "Al to 3 Rh; C to 1 Rh (×2)"}, "top": {"eV_against_the_top_on_the_structures_mesh": 0.0, "parting_Al1–C10_Å": 2.96, "bonded": "Al to 4 Rh; C to 1 Rh (×2)"}, "after": {"eV_against_the_top_on_the_structures_mesh": -0.15, "parting_Al1–C10_Å": 3.76, "bonded": "Al to 3 Rh; C to 1 Rh (×2)"}}, "at_the_top": {"bonds_to_the_slab_Å": {"Al1–Rh(s)": [2.38, 2.46, 3.02, 3.07], "C2–Rh(s)": [2.19], "C10–Rh(s)": [2.1]}, "own_bonds_Å": {"Al1–C2": 2.2, "Al1–C6": 1.95}, "bader_charge_e": 0.95, "bader_charges_e": {"Al1": 2.08, "C2": -0.46, "C6": -0.73, "C10": -0.18}, "work_function_eV": {"the_layer_alone": 5.93, "with_it": 5.53}, "wavenumbers_cm-1": "87i 62 95 108 111 123 169 172 198 222 267 295 415 439 620 638 644 665 683 688 726 1164 1174 1210 1351 1370 1388 1394 1401 1418 2840 2893 2941 2958 2959 2997 3006 3020 3029", "to_the_nearest_spectators_Å": ["H3–O(l) 2.30", "Al1–F(l) 3.54"], "structure_Å": "Al1 0.00 0.00 1.82; C2 1.06 -1.91 2.14; H3 1.90 -2.60 2.08; H4 1.42 -1.17 2.90; H5 0.20 -2.45 2.57; C6 -0.67 0.58 3.56; H7 -1.42 1.37 3.41; H8 0.12 0.99 4.20; H9 -1.14 -0.27 4.09; C10 2.76 1.06 2.00; H11 3.40 1.94 2.16; H12 1.90 1.19 2.68; H13 3.32 0.15 2.27; Rh(s) -1.84 -1.39 -0.22; Rh(s) -0.50 0.98 -0.29; Rh(s) 0.84 -1.44 0.01; Rh(s) 2.19 0.97 -0.02; O(l) 3.63 -3.99 1.48; F(l) -2.83 -1.82 2.94"}}, "notes": ["Some of the clean face's values are from a cell of another width."], "doubts": ["Some of these results are doubtful; see the notes after them."], "notes_on_the_results": {"doubts": ["In rev-vdW-DF2 2 of 5 starts of Al(CH3)3* didn't stay as they were. The lowest of those became Al(CH3)2* + CH3*, 0.04 eV below the given state, which may be short-lived."]}, "run_times": ["a search for a fragment's layers with the learned potential PET-MAD (184 atoms): 4,902 s on 16 vCPUs (AMD EPYC).", "anneals by molecular dynamics, and relaxations with a learned potential, and not DFT (128 atoms): 99 s on one shared H100.", "relaxations with a learned potential, and not DFT (128 atoms): 2 s on one shared H100.", "rev-vdW-DF2 relaxation of a slab in our DFT code, 4 runs (128 atoms): 282 to 428 s each on 16 vCPUs (AMD EPYC).", "rev-vdW-DF2 single point on a slab in our DFT code, with a search for lower electronic states, 4 runs (128 to 141 atoms): 104 to 2,424 s each on 16 vCPUs (AMD EPYC, Intel Xeon).", "a search for a fragment's poses with the learned potential PET-MAD (113 atoms): 1,827 s on 16 vCPUs (AMD EPYC).", "a search for a step's saddles with the learned potential PET-MAD, 2 runs (113 to 141 atoms): 1,510 to 2,458 s each on 16 vCPUs (Intel Xeon).", "a search for a fragment's poses among spectators with the learned potential PET-MAD (141 atoms): 1,491 s on 16 vCPUs (AMD EPYC).", "rev-vdW-DF2 search for a saddle and its ends in our DFT code, with the learned potential PET-MAD choosing the steps (141 atoms): 6,917 s on 16 vCPUs (Intel Xeon).", "r²SCAN+rVV10 single point on a slab in our DFT code, with a search for lower electronic states, 2 runs (128 to 141 atoms): 478 to 762 s each on 16 vCPUs (AMD EPYC, Intel Xeon).", "optB88-vdW single point on a slab in our DFT code, with a search for lower electronic states, 2 runs (128 to 141 atoms): 126 to 548 s each on 16 vCPUs (AMD EPYC, Intel Xeon).", "RPBE single point on a slab in our DFT code, with a search for lower electronic states, 2 runs (128 to 141 atoms): 91 to 236 s each on 16 vCPUs (AMD EPYC, Intel Xeon).", "rev-vdW-DF2 force constants of an adsorbate by finite differences in our DFT code, 3 runs (141 atoms): 909 to 1,233 s each on 16 vCPUs (AMD EPYC)."]}